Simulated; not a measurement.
{"formula": "KU(PO4)2", "space_group": "R-3", "property": "effective masses", "method": {"name": "r²SCAN+U without spin–orbit coupling or phonons, as the bare bands' conductivity masses, averaged over each edge's carriers at 300 K", "program": "The DFT code and BoltzTraP2 26.3.1"}, "notes": ["A carrier's mass is the harmonic mean over directions.", "The distance to the next band is the least at one k-point, among the states within 0.1 eV of the edge.", "A density-of-states mass is that of one band with both spins which would hold as many carriers.", "The moments are held in their order, which a real crystal may have lost at 300 K. Another order, even of nearly the same energy, can halve or double a heavy mass.", "Values are capped at 50 mₑ. A heavier mass is only rough, and the interpolation's noise can make it far too light.", "These masses can depend strongly on the U, and with the same U two codes differed by a quarter in one of our tests. Real carriers in such a crystal may hop as small polarons, which are left out.", "In reality an actinide's 5f bands are much changed by spin–orbit coupling and by correlation, which are left out, so the figures for any edge that is made of them are only a rough guide.", "Coordinates of k are in the reciprocal axes of the conventional cell.", "The remaining notes are on the crystal's structure and ground state.", "The ground state's moments on uranium are the spins alone, without the orbital moments that spin–orbit coupling brings. The real moments on uranium, and their order, may be quite different, or they may vanish.", "In our tests on UO₂, CeO₂ and CeF₃, the gap in r²SCAN+U was about 1 to 3 eV too narrow (against the measured gaps in Chen and Kaltsoyannis, J. Phys. Chem. C 126, 11426, 2022; Lukens et al., Chemical Science, 2023; and Itoh et al., Journal of Luminescence, 2009).", "With spin–orbit coupling a gap in r²SCAN+U is usually too narrow, so it needn't be nearer the real one than the gap without.", "r²SCAN+U can choose the wrong magnetic order, or give one to a crystal that really has none."], "caution": "Some of these results are doubtful; see the notes after them.", "values": {"electron_mass_mₑ": 10, "electron_masses_by_direction_mₑ": {"in the ab plane": 7.0, "along c": "over 50"}, "electron_density_of_states_mass_mₑ": 10, "effective_density_of_conduction_states_at_300_K_per_cm3": 8e+20, "conduction_bottom_at": "zone-boundary point k = (0, 0, 1.5)", "distance_to_the_next_conduction_band_of_its_spin_eV": 0.02, "distance_to_the_conduction_bottom_of_the_other_spin_eV": 0.15, "hole_mass_mₑ": "over 50", "hole_masses_by_direction_mₑ": {"in the ab plane": 49, "along c": "over 50"}, "hole_density_of_states_mass_mₑ": 14, "effective_density_of_valence_states_at_300_K_per_cm3": 1.4e+21, "valence_top_at": "Γ", "distance_to_the_next_valence_band_of_its_spin_eV": 0.17, "distance_to_the_valence_top_of_the_other_spin_eV": 0.18}, "structure": {"cell": {"a": 5.09, "c": 24.52}, "sites": [["K", "3a", 0, 0, 0], ["U", "3b", 0, 0, 0.5], ["P", "6c", 0, 0, 0.2439], ["O", "6c", 0, 0, 0.304], ["O", "18f", 0.0363, 0.4002, 0.8853]], "relaxed_in": "r²SCAN+U (U = 1 eV on uranium)", "starting_structure": "a calculated one, made by putting other elements into a structure from the Materials Project or the Crystallography Open Database and relaxing it with the learned potential PET-OMat"}, "ground_state": {"method": "r²SCAN+U", "program": "dft", "energy_above_hull_meV_per_atom": 10, "magnetic_order": "ferromagnetic", "kind_of_order_is_decided_in_this_method": false}, "notes_on_the_results": {"notes": ["Electrons, whose edge lies at the zone-boundary point k = (0, 0, 1.5): 6.98 mₑ in the ab plane and 250 along c, with a harmonic mean of 10.3. Their density-of-states mass, that of one band with both spins which would hold as many carriers as all their valleys do, is 10.1 mₑ. At the edge's own wavevector, the next band of its spin lies 0.15 eV higher. Among the states within 0.1 eV of the edge, that vertical distance falls to about 0.02 eV. The other spin's edge lies about 0.15 eV higher.", "The valence band comes within 0.02 eV of its top at the zone-boundary point k = (0, 0, 1.5) too.", "Holes, whose edge lies at Γ: 49.2 mₑ in the ab plane and 2900 along c, with a harmonic mean of 73. Their band comes within 0.02 eV of that edge at the zone-boundary point k = (0, 0, 1.5), where the gap counts as direct. Their density-of-states mass, that of one band with both spins which would hold as many carriers as all their valleys do, is 14.4 mₑ. At the edge's own wavevector, the next band of its spin lies 0.17 eV lower. Among the states within 0.1 eV of the edge, that vertical distance is no smaller. The other spin's edge lies about 0.18 eV lower.", "HSE06 puts the conduction bottom at Γ, so the electrons' masses may differ from these.", "The remaining notes are on the crystal's structure and ground state.", "The magnetic order is undecided, since the lowest states are too close to rank with confidence."], "on_the_method": {"known_error": "We have no test on magnets or on bands as narrow as its electrons' and holes', whose masses depend strongly on the functional and the U, and whose real carriers often hop as small polarons."}}, "run_times": {"this_property": ["r²SCAN+U single point with band energies, 6 runs (12 atoms, 242 k-points, spin-polarised): from 12 s (bands at 1 k-point) to 34 s (bands at 320 k-points) on 16 vCPUs (AMD EPYC), summing to 2.5 min.", "BoltzTraP2, band interpolation and Boltzmann transport (12 atoms, 18 bands, 398 irreducible k-points): 11 s on 4 vCPUs (Intel Xeon).", "Together these used 40 vCPU-minutes."]}}